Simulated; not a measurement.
{"formula": "C2H3N5O2", "space_group": "P2_1/c", "property": "Bader charges", "method": {"name": "r²SCAN+rVV10, with Bader's analysis of the density", "program": "our DFT code", "known_error": "In our tests on over 100 crystals, our DFT code's and VASP's mean charges of an element differed by 0.01 e in the median, and by about 0.3 e at most, in perchlorates, where our DFT code's match a calculation with all the electrons."}, "notes": ["Sites are numbered by element in the order of the structure's list, and are given only where an element's atoms differ by 0.05 e or more.", "A Bader charge is not an oxidation state: in a salt it's usually smaller, and in an alloy it also counts how the atoms share the space.", "Our own script averages the atoms' charges, and gives any maximum of the density on a bond between two like atoms of a non-metal or metalloid to those atoms.", "The remaining notes are on the crystal's structure and ground state.", "In a crystal of molecules, the gap in r²SCAN+rVV10 was typically 35 to 45% narrower than by G₀W₀ in our tests."], "values": {"mean_charges_e": {"C": 0.89, "H": 0.11, "O": -0.47, "N": -0.23}, "charges_of_unlike_sites_e": {"C1": 0.3, "C2": 1.48, "N1": -0.6, "N2": 0.38, "N3": -0.32, "N4": -0.05, "N5": -0.59}, "mean_basin_volumes_Å3": {"C": 7.3, "H": 6.0, "O": 15.8, "N": 11.0}}, "structure": {"cell": {"a": 6.128, "b": 4.894, "c": 15.947, "beta": 95.38}, "sites": [["C", "4e", 0.2097, 0.206, 0.4621], ["C", "4e", 0.2557, -0.0297, 0.2614], ["H", "4e", 0.0352, 0.2546, 0.9626], ["H", "4e", 0.2999, 0.1018, 0.9653], ["H", "4e", 0.2693, 0.0734, 0.5137], ["O", "4e", 0.1122, 0.1669, 0.1394], ["O", "4e", 0.3083, 0.7007, 0.6322], ["N", "4e", 0.1741, 0.1571, 0.3095], ["N", "4e", 0.2231, -0.0202, 0.1711], ["N", "4e", 0.2467, 0.0672, 0.3844], ["N", "4e", 0.365, 0.6607, 0.8831], ["N", "4e", 0.3716, 0.7244, 0.8038]], "relaxed_in": "r²SCAN+rVV10", "starting_structure": "a measured one from the Crystallography Open Database"}, "ground_state": {"method": "r²SCAN+rVV10", "program": "our DFT code", "energy_above_hull_meV_per_atom": 583, "magnetic_order": "none"}, "notes_on_the_results": {"notes": ["The remaining notes are on the crystal's structure and ground state.", "Its volume ends 7% smaller than in the measured structure from which it began. The calculation leaves out thermal and zero-point expansion.", "Another structure of this formula, a measured one (COD 4037665) in space group Iba2, made of separate C₂H₃O₂N₅ molecules whose atoms are bonded differently, lies 28 meV per atom below the crystal."]}, "run_times": {"this_property": ["Our DFT code, r²SCAN+rVV10 single point with Bader charges (48 atoms, 80 k-points): 35 s on 16 vCPUs (Intel Xeon)."]}}